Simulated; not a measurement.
{"material": "amorphous SiO₂/largely crystalline HfO₂ with an oxide layer of 75% Nb and 25% Y", "family": "dipole layers between amorphous silica and largely crystalline hafnia", "design": {"dopant": "Y", "codopant": "Nb", "share": 75}, "added_cations_1e14_per_cm2": {"Nb": 5.44, "Y": 1.81}, "method": "Learned potentials made this structure. NEP89 quenched the two films, and PET-MAD relaxed them, and then, with every mass set to 25 u, melted the middle of the stack at 5000 K, held it at 3200 K for 4.5 ps, cooled it to 1400 K in 9 ps and then to 100 K, and relaxed it. r²SCAN at 500 eV (PAW, Γ point, dipole correction) then relaxed it for up to 12 steps, towards 0.12 eV/Å. Atoms tagged 0 stayed where the potentials put them, and those tagged 2 moved as one body. The undoped stacks' and crystalline oxides' values were calculated beforehand in the DFT code, with the same PAW files. A threshold shift is the vacuum step of a blank, which is the same stack with a layer of HfO₂, less this stack's.", "check_against_measurements": "This method missed its check: for six elements, differences between mean shifts were 0.32 V off, where 0.25 was allowed and predicting no change gives 0.44. That supports a large change's direction, and not its size. The other quantities are unchecked. No measured shift was compared for Nb. Measured with Y alone, in other stacks: −0.14 V for 0.1 nm of its oxide, and −0.22 V for 0.7 nm (Zheng et al., IEEE Transactions on Electron Devices, 2022).", "limits": "There is no silicon channel, gate metal or fixed charge, and the layer was put at the interface by hand. The potentials have no explicit long-range electrostatics. PET-MAD's energies favour large dipoles more than r²SCAN's do, so it probably exaggerates differences between layers. The slab's free faces can set its gap. The melt's height is fixed by an assumed volume for each oxide, which the added thickness mostly repeats.", "note": "This is one small glass. Its step scatters from glass to glass by 0.6 to 1.2 V, depending on the layer, so only the mean of many is a prediction. A state's shares are as the DFT code divides it among the atoms, and another division would give other shares.", "zero_of_the_shifts": "The blank only adds HfO₂ to HfO₂, which should shift nothing, yet its vacuum step lies 0.26 ± 0.05 V from that of the stack with no layer, for an unknown cause. So the zero of these shifts is unsure by about that much, and those from the blank were mostly more negative than the measured ones. This layer's mean shift is negative from the blank and positive from the stack with no layer, so the calculation doesn't show which way it moves a threshold.", "threshold_shift_of_all_cells_V": {"mean": -0.268, "standard_error": 0.062, "cells": 126, "mean_from_the_stack_with_no_layer": 0.007}, "r2SCAN": {"vacuum_step_hafnia_less_silica_eV": 0.195, "slab_gap_eV": 2.944, "highest_filled_state_shares": {"O": 0.96, "Si": 0.0, "Hf": 0.04, "Nb": 0.0, "Y": 0.0}, "lowest_empty_state_shares": {"O": 0.32, "Si": 0.01, "Hf": 0.02, "Nb": 0.63, "Y": 0.01}, "threshold_shift_V": -1.25, "largest_force_left_eV_per_angstrom": 0.083, "dopants": {"Nb": {"effective_coordination_number": 4.34, "oxygen_bond_angstrom": 1.895, "share_of_its_oxygens_on_Si": 0.17, "share_of_its_oxygens_on_Hf": 0.43}, "Y": {"effective_coordination_number": 5.18, "oxygen_bond_angstrom": 2.241, "share_of_its_oxygens_on_Si": 0.18, "share_of_its_oxygens_on_Hf": 0.45}}, "Si_O_Si_bridges": 44, "oxygens_on_one_Si": 8, "O_O_bonds": 0}, "structure_from_the_learned_potentials": {"cell_angstrom": [10.5, 10.5, 30.0], "elements": "O Si O O O Si Si Si Si O O Si O O Si O O Si O O O Si O O O O O Si Si Si O O O O O Si O Si O Si O O O Si Si O O O Si Si O O Si O Si O O O O O O Si O O Si O O O O O O Si Hf O O Hf O Hf O Hf O O Hf O Hf O O O O O Hf Hf Hf O O Hf O O O Hf O Hf O Hf O O O O Hf Hf Hf Hf O Hf O O O Hf O O O O O Hf O Hf O O O O Hf O O O O Hf O O O O O Hf O O O O Nb Nb O O O O O O O Nb O Nb O O O Nb O O O Y O O Nb Y", "tags": "00010110100001111010110111100011010001011100000110011110100001100101011122221121112222111111222122112222111122111222211221212211111221112122221111111111111111111111111111", "positions_angstrom": [[9.705, 2.914, 5.43], [5.353, 4.503, 6.841], [2.316, 9.972, 5.955], [6.113, 3.813, 10.76], [0.91, 6.389, 7.771], [8.658, 5.996, 12.203], [5.117, 0.802, 13.013], [0.956, 6.766, 6.171], [2.21, 7.658, 14.039], [6.154, 0.969, 8.036], [7.594, 1.298, 5.868], [10.492, 2.656, 8.58], [0.578, 3.699, 7.485], [7.498, 8.772, 10.33], [4.708, 2.988, 10.961], [8.78, 6.533, 10.65], [2.227, 9.917, 10.35], [9.18, 1.547, 6.207], [5.262, 9.926, 10.069], [6.654, 5.392, 6.462], [1.105, 4.074, 11.721], [2.473, 9.841, 11.977], [1.204, 1.643, 8.958], [1.966, 6.479, 10.612], [5.633, 8.174, 12.051], [3.786, 0.17, 12.396], [9.944, 1.999, 12.203], [7.882, 5.614, 7.467], [3.874, 9.891, 6.492], [2.011, 6.292, 8.956], [7.412, 3.879, 15.009], [6.28, 6.376, 9.965], [5.508, 2.968, 6.324], [1.988, 6.046, 13.985], [10.183, 0.298, 5.857], [0.75, 9.684, 6.42], [4.953, 0.424, 5.789], [7.652, 7.262, 9.745], [9.308, 1.839, 7.805], [2.211, 4.806, 10.817], [10.228, 0.028, 10.445], [5.081, 2.365, 12.439], [0.666, 5.363, 5.348], [6.073, 1.426, 6.471], [3.725, 6.947, 6.654], [9.153, 5.271, 6.622], [5.13, 4.514, 8.462], [2.166, 4.632, 9.21], [10.124, 3.438, 11.505], [10.303, 4.247, 6.164], [4.221, 5.457, 6.196], [9.885, 3.319, 9.913], [1.014, 0.06, 9.418], [9.183, 10.046, 12.928], [6.312, 4.825, 9.512], [3.804, 10.355, 8.056], [3.188, 5.298, 17.103], [2.442, 7.147, 5.718], [4.506, 8.368, 6.417], [0.769, 9.697, 8.054], [0.193, 8.203, 5.954], [6.254, 9.383, 11.193], [6.416, 0.096, 12.298], [7.91, 7.113, 8.118], [4.909, 0.551, 9.005], [2.695, 8.371, 12.666], [7.689, 4.542, 8.688], [4.398, 1.883, 9.845], [3.37, 6.848, 8.25], [1.207, 0.108, 12.617], [7.132, 5.987, 12.767], [10.211, 0.409, 12.045], [0.958, 6.526, 24.213], [0.95, 2.524, 22.645], [0.958, 5.049, 22.829], [4.456, 1.272, 24.226], [9.526, 8.717, 16.27], [1.105, 8.763, 16.622], [2.708, 5.375, 24.645], [2.943, 4.671, 19.059], [2.994, 8.95, 20.958], [8.132, 3.45, 18.805], [6.205, 3.935, 23.119], [6.208, 0.124, 24.652], [0.954, 1.269, 24.225], [7.954, 10.302, 22.831], [6.208, 1.106, 20.743], [2.915, 9.492, 17.283], [4.409, 3.434, 18.893], [9.053, 4.42, 12.188], [7.818, 2.335, 20.522], [4.599, 7.518, 20.562], [7.956, 6.525, 24.216], [4.453, 7.773, 22.638], [0.956, 10.304, 22.824], [9.365, 8.556, 14.217], [2.705, 2.566, 24.6], [7.951, 2.525, 22.64], [4.398, 0.752, 19.118], [9.588, 4.779, 19.068], [6.208, 7.815, 24.593], [7.955, 1.274, 24.224], [4.457, 10.3, 22.837], [2.706, 3.934, 23.124], [4.634, 8.693, 18.885], [3.202, 6.317, 19.953], [8.744, 5.133, 17.095], [0.487, 1.469, 18.51], [6.206, 9.187, 23.121], [9.705, 9.19, 23.11], [6.185, 10.247, 19.213], [2.789, 9.98, 19.33], [9.448, 9.059, 20.952], [4.457, 6.52, 24.22], [2.7, 7.818, 24.591], [9.698, 2.57, 24.602], [7.952, 7.775, 22.631], [0.903, 2.447, 20.505], [2.69, 3.64, 20.932], [9.707, 5.38, 24.643], [4.455, 5.049, 22.83], [4.526, 3.468, 15.205], [9.706, 7.82, 24.581], [4.516, 2.31, 20.52], [4.453, 2.521, 22.64], [2.705, 9.186, 23.116], [6.293, 6.5, 20.321], [2.898, 1.897, 16.844], [6.323, 2.439, 17.055], [6.196, 3.551, 21.022], [7.862, 7.673, 20.556], [9.707, 0.126, 24.641], [6.206, 5.374, 24.644], [0.84, 0.297, 15.951], [2.349, 1.115, 20.454], [9.587, 10.24, 19.396], [2.701, 0.123, 24.644], [9.655, 3.864, 20.905], [7.956, 5.052, 22.828], [0.958, 7.774, 22.627], [6.203, 2.566, 24.595], [9.704, 3.937, 23.124], [7.924, 0.842, 18.963], [5.616, 10.262, 17.019], [3.632, 4.152, 11.314], [9.455, 2.336, 16.391], [7.992, 3.392, 16.686], [4.666, 8.716, 16.662], [5.854, 7.34, 16.929], [7.841, 8.841, 18.806], [9.582, 6.931, 13.108], [0.774, 9.332, 18.598], [2.908, 7.783, 15.535], [0.76, 6.64, 16.752], [0.972, 4.029, 18.894], [0.914, 1.905, 16.749], [7.586, 7.752, 14.8], [5.959, 7.51, 13.808], [6.25, 9.024, 20.95], [9.731, 1.262, 20.74], [5.149, 0.984, 14.598], [4.702, 2.003, 16.209], [1.149, 3.75, 15.863], [4.898, 6.088, 14.132], [5.07, 8.862, 14.727], [8.057, 7.325, 17.158], [9.073, 6.614, 19.32], [0.856, 8.469, 14.464], [1.87, 5.456, 15.869], [5.907, 4.264, 13.603]]}, "structure_after_r2SCAN": {"cell_angstrom": [10.5, 10.5, 30.0], "elements": "O Si O O O Si Si Si Si O O Si O O Si O O Si O O O Si O O O O O Si Si Si O O O O O Si O Si O Si O O O Si Si O O O Si Si O O Si O Si O O O O O O Si O O Si O O O O O O Si Hf O O Hf O Hf O Hf O O Hf O Hf O O O O O Hf Hf Hf O O Hf O O O Hf O Hf O Hf O O O O Hf Hf Hf Hf O Hf O O O Hf O O O O O Hf O Hf O O O O Hf O O O O Hf O O O O O Hf O O O O Nb Nb O O O O O O O Nb O Nb O O O Nb O O O Y O O Nb Y", "tags": "00010110100001111010110111100011010001011100000110011110100001100101011122221121112222111111222122112222111122111222211221212211111221112122221111111111111111111111111111", "positions_angstrom": [[9.705, 2.914, 5.43], [5.353, 4.503, 6.841], [2.316, 9.972, 5.955], [6.138, 3.789, 10.74], [0.91, 6.389, 7.771], [8.684, 5.989, 12.188], [5.108, 0.793, 13.062], [0.956, 6.766, 6.171], [2.258, 7.658, 13.888], [6.154, 0.969, 8.036], [7.594, 1.298, 5.868], [10.492, 2.656, 8.58], [0.578, 3.699, 7.485], [7.507, 8.794, 10.3], [4.734, 2.977, 10.966], [8.776, 6.534, 10.634], [2.253, 9.953, 10.3], [9.18, 1.547, 6.207], [5.269, 9.927, 10.063], [6.654, 5.392, 6.462], [1.156, 4.009, 11.677], [2.497, 9.877, 11.925], [1.204, 1.643, 8.958], [1.945, 6.461, 10.603], [5.683, 8.12, 11.986], [3.779, 0.216, 12.38], [9.949, 1.996, 12.17], [7.882, 5.614, 7.467], [3.874, 9.891, 6.492], [2.011, 6.292, 8.956], [7.568, 3.856, 14.864], [6.279, 6.375, 9.949], [5.508, 2.968, 6.324], [2.024, 6.055, 13.786], [10.183, 0.298, 5.857], [0.75, 9.684, 6.42], [4.953, 0.424, 5.789], [7.647, 7.272, 9.744], [9.308, 1.839, 7.805], [2.24, 4.794, 10.799], [10.223, 0.021, 10.406], [5.104, 2.353, 12.434], [0.666, 5.363, 5.348], [6.073, 1.426, 6.471], [3.725, 6.947, 6.654], [9.153, 5.271, 6.622], [5.13, 4.514, 8.462], [2.201, 4.633, 9.185], [10.151, 3.432, 11.487], [10.303, 4.247, 6.164], [4.221, 5.457, 6.196], [9.89, 3.337, 9.894], [1.016, 0.067, 9.406], [9.172, 10.056, 12.858], [6.314, 4.822, 9.513], [3.804, 10.355, 8.056], [3.26, 5.272, 16.761], [2.442, 7.147, 5.718], [4.506, 8.368, 6.417], [0.769, 9.697, 8.054], [0.193, 8.203, 5.954], [6.263, 9.383, 11.192], [6.395, 0.081, 12.313], [7.91, 7.113, 8.118], [4.909, 0.551, 9.005], [2.745, 8.384, 12.524], [7.689, 4.542, 8.688], [4.403, 1.883, 9.838], [3.37, 6.848, 8.25], [1.215, 0.12, 12.558], [7.16, 5.955, 12.746], [10.216, 0.412, 12.002], [1.133, 6.67, 23.936], [1.124, 2.667, 22.368], [1.133, 5.193, 22.553], [4.631, 1.416, 23.949], [9.634, 8.727, 16.157], [1.235, 8.776, 16.464], [2.882, 5.519, 24.369], [3.115, 4.773, 18.75], [3.168, 9.134, 20.663], [8.328, 3.559, 18.621], [6.38, 4.079, 22.842], [6.383, 0.267, 24.375], [1.129, 1.412, 23.948], [8.129, 10.446, 22.554], [6.323, 1.218, 20.432], [3.066, 9.611, 16.994], [4.58, 3.515, 18.512], [9.11, 4.429, 12.164], [7.986, 2.421, 20.288], [4.736, 7.66, 20.29], [8.131, 6.668, 23.939], [4.627, 7.916, 22.361], [1.131, 10.448, 22.547], [9.416, 8.576, 14.143], [2.88, 2.709, 24.323], [8.126, 2.669, 22.363], [4.614, 0.959, 18.619], [9.791, 4.9, 18.798], [6.383, 7.958, 24.316], [8.13, 1.417, 23.947], [4.632, 10.444, 22.56], [2.881, 4.077, 22.847], [4.767, 8.866, 18.632], [3.396, 6.488, 19.505], [8.886, 5.184, 16.88], [0.697, 1.484, 18.35], [6.38, 9.33, 22.844], [9.88, 9.333, 22.833], [6.379, 10.348, 18.921], [2.962, 10.16, 19.037], [9.606, 9.157, 20.691], [4.631, 6.663, 23.944], [2.874, 7.961, 24.314], [9.873, 2.713, 24.325], [8.126, 7.918, 22.354], [1.091, 2.566, 20.251], [2.893, 3.822, 20.632], [9.882, 5.524, 24.367], [4.63, 5.192, 22.554], [4.773, 3.46, 15.389], [9.881, 7.964, 24.304], [4.691, 2.452, 20.217], [4.627, 2.665, 22.364], [2.879, 9.33, 22.839], [6.421, 6.638, 20.016], [2.926, 1.962, 16.719], [6.603, 2.344, 16.984], [6.369, 3.668, 20.728], [8.0, 7.782, 20.31], [9.882, 0.269, 24.364], [6.381, 5.517, 24.367], [0.933, 0.294, 15.772], [2.665, 1.313, 20.185], [9.791, 10.347, 19.175], [2.876, 0.267, 24.368], [9.888, 3.982, 20.635], [8.13, 5.196, 22.551], [1.133, 7.918, 22.35], [6.378, 2.71, 24.318], [9.879, 4.081, 22.848], [8.133, 0.921, 18.765], [5.869, 10.256, 16.756], [3.669, 4.162, 11.29], [9.547, 2.26, 16.266], [8.147, 3.388, 16.548], [4.784, 8.787, 16.44], [5.878, 7.337, 16.684], [7.969, 8.923, 18.552], [9.626, 6.926, 13.065], [0.99, 9.385, 18.41], [2.963, 7.783, 15.37], [0.843, 6.654, 16.653], [1.156, 4.092, 18.602], [1.024, 1.92, 16.544], [7.641, 7.776, 14.697], [6.002, 7.456, 13.746], [6.402, 9.151, 20.676], [9.939, 1.362, 20.525], [5.092, 1.034, 14.627], [4.843, 1.98, 16.384], [1.144, 3.745, 15.599], [4.92, 6.056, 14.085], [5.101, 8.914, 14.497], [8.122, 7.335, 17.005], [9.212, 6.702, 19.1], [0.91, 8.469, 14.306], [1.857, 5.452, 15.659], [5.929, 4.205, 13.648]]}, "run_times": ["melt and quench of 2 cells with the learned potential PET-MAD, 64 runs (170 atoms): 3,307 to 7,091 s each on 4 vCPUs (AMD EPYC, Intel Xeon).", "r²SCAN relaxation, 127 runs (170 atoms): 112 to 1,051 s each on 16 vCPUs (AMD EPYC, Intel Xeon).", "HSE06 single point, 4 runs (170 atoms): 429 to 949 s each on 16 vCPUs (AMD EPYC, Intel Xeon)."]}